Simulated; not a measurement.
{"formula": "Li2PdP2O7", "space_group": "Imma", "property": "dielectric response", "method": {"name": "r²SCAN perturbation theory, at 0 K", "program": "dft", "known_error": "In our tests against measurements, in r²SCAN, electronic permittivities under 5, in transition metals' compounds, were typically 10% off (4 crystals), and static ones under 20 were 4% off (85, mostly measured at room temperature)."}, "notes": ["In our tests on crystals that have gaps under 1.5 eV and no Pb or Bi, the electronic permittivity was up to 40% off.", "The indices and the reflectance, at normal incidence, hold well below the gap and above the vibrations, and the polarisability is by Clausius and Mossotti's relation. A single permittivity is a mean over directions, and the single index and the reflectance follow from the mean electronic permittivity. The principal indices are listed lowest first, and the birefringence is their spread.", "Tensors have x along a and y in the plane of a and b, and a Born tensor is that of the atom at its site's listed position, with a row for each direction of the field. An element's sites are numbered in the structure's order.", "The listed frequencies are harmonic, at Γ and transverse, with each degenerate set given once. Stability away from Γ wasn't calculated.", "The remaining notes are on the crystal's structure and ground state.", "A real form can lie above another if it is made at high pressure or temperature. DFT can also misrank two forms, as r²SCAN puts rutile above anatase, and hcp Co above bcc.", "In our tests on compounds of Rh, Ir, Pd, Pt or Au with oxygen or a halogen, the gap in r²SCAN was typically 30 to 50% narrower than HSE06's, which may itself be too wide."], "caution": "Some of these results are doubtful; see the notes after them.", "values": {"static_permittivity": 4.88, "electronic_permittivity": 2.87, "ionic_permittivity": 2.01, "refractive_index": 1.69, "principal_refractive_indices": [1.679, 1.692, 1.711], "birefringence": 0.032, "reflectance_below_the_gap": 0.066, "electronic_polarisability_Å3_per_formula_unit": 13.7, "static_permittivity_tensor": [[4.35, 0, 0], [0, 5.29, 0], [0, 0, 5.0]], "electronic_permittivity_tensor": [[2.82, 0, 0], [0, 2.86, 0], [0, 0, 2.93]], "born_charges_e": [{"site": "Li", "mean": 1.14, "tensor": [[0.99, 0, -0.21], [0, 1.51, 0], [-0.38, 0, 0.91]]}, {"site": "Pd", "mean": 1.43, "tensor": [[0.71, 0, -0.81], [0, 1.71, 0], [-0.47, 0, 1.86]]}, {"site": "P", "mean": 3.43, "tensor": [[3.67, 0, 0], [0, 3.13, -0.46], [0, -0.22, 3.49]]}, {"site": "O1", "mean": -1.47, "tensor": [[-0.92, 0, 0], [0, -2.27, 0], [0, 0, -1.22]]}, {"site": "O2", "mean": -1.62, "tensor": [[-1.3, 0, 0], [0, -1.86, 0.65], [0, 0.73, -1.69]]}, {"site": "O3", "mean": -1.46, "tensor": [[-1.63, -0.17, 0.72], [-0.25, -1.25, 0.41], [0.66, 0.5, -1.52]]}], "infrared_active_frequencies_cm-1": [78, 136, 168, 175, 209, 215, 262, 268, 310, 310, 326, 377, 384, 440, 468, 471, 488, 503, 516, 607, 621, 628, 736, 902, 981, 992, 993, 1180, 1191], "permittivity_that_each_adds": [0.0, 0.02, 0.0, 0.0, 0.02, 0.08, 0.0, 0.02, 0.19, 0.01, 0.0, 0.01, 0.0, 0.42, 0.11, 0.26, 0.2, 0.08, 0.0, 0.08, 0.04, 0.01, 0.01, 0.03, 0.02, 0.09, 0.17, 0.07, 0.06], "other_optical_frequencies_cm-1": [108, 112, 130, 139, 146, 184, 184, 185, 263, 281, 284, 285, 332, 332, 375, 377, 377, 388, 425, 439, 457, 467, 468, 484, 489, 530, 581, 600, 604, 634, 641, 757, 907, 977, 1002, 1002, 1026, 1083, 1169, 1197], "highest_polar_longitudinal_frequency_cm-1": 1236}, "structure": {"cell": {"a": 6.39, "b": 13.036, "c": 7.176}, "sites": [["Li", "8g", 0.25, 0.0212, 0.25], ["Pd", "4c", 0.25, 0.25, 0.25], ["P", "8h", 0, 0.1399, 0.5549], ["O", "4e", 0, 0.25, 0.6555], ["O", "8h", 0, 0.0585, 0.7019], ["O", "16j", 0.2003, 0.1352, 0.4352]], "relaxed_in": "r²SCAN", "starting_structure": "a measured one from the Crystallography Open Database"}, "ground_state": {"method": "r²SCAN", "program": "dft", "energy_above_hull_meV_per_atom": 7, "magnetic_order": "none"}, "notes_on_the_results": {"notes": ["The least direct gap is only 1.32 eV in r²SCAN, whose gaps are usually too narrow, so the electronic permittivity and the figures that grow with it may be too large. In our tests r²SCAN's ε∞ was 7% above measurement in GaAs, but 29% in Cu₂O, whose band edge has d states.", "Of the 2.01 that the ions add to the mean permittivity, 0.42 comes from the vibration at 440 cm⁻¹ (kinetic energy 83% Li and 12% O), 0.26 from that at 471 cm⁻¹ (63% Li and 34% O) and 0.20 from that at 488 cm⁻¹ (60% O and 33% P). The lowest vibration that adds 0.1 or more is at 310 cm⁻¹ (70% O and 19% Li), and adds 0.19. The polar vibrations' mean frequency, weighted by what each adds and taken over inverse squares, is 441 cm⁻¹. That leaves out those under 215 cm⁻¹, which together add only 0.05.", "The lowest optical vibration's kinetic energy is 60% Pd and 33% O, and the highest one's 56% O and 43% P.", "The structure's symmetry forbids piezoelectricity.", "The remaining notes are on the crystal's structure and ground state.", "The crystal's relaxation moved far from the starting structure.", "Its volume ends 9% larger and its cell's c ends 23% longer than in the measured structure from which it began, which is beyond the usual error.", "The crystal lies 7 meV per atom above another structure of this formula, one built by analogy with a form of Na₂PdP₂O₇, in space group Imma too but with its atoms arranged differently."]}, "run_times": {"this_property": ["r²SCAN DFPT Γ-point phonons, permittivity and Born charges with their ground state (24 atoms, 75 k-points, further k-points of its own for the field's response): 86 s on 16 vCPUs (AMD EPYC)."]}}